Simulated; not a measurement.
{"formula": "FeCoAs", "space_group": "P-62m", "property": "Bader charges", "method": {"name": "r²SCAN, with Bader's analysis of the density", "program": "our DFT code", "known_error": "In our tests on over 100 crystals, our DFT code's and VASP's mean charges of an element differed by 0.01 e in the median, and by about 0.3 e at most, in perchlorates, where our DFT code's match a calculation with all the electrons."}, "notes": ["Sites are numbered by element in the order of the structure's list, and are given only where an element's atoms differ by 0.05 e or more.", "A Bader charge is not an oxidation state: in a salt it's usually smaller, and in an alloy it also counts how the atoms share the space.", "Our own script averages the atoms' charges, and gives any maximum of the density on a bond between two like atoms of a non-metal or metalloid to those atoms.", "Electrons between the atoms, as in an electride, count as an atom's unless the density has a maximum there.", "The remaining notes are on the crystal's structure and ground state.", "r²SCAN puts the magnetic metals Cr, Fe and Co too low in energy beside many of their compounds, so one that has been made can seem unstable, most of all where that element is among its competing phases.", "r²SCAN can give a metal moments that are too large, or that the real one lacks, and can choose the wrong order."], "structure": {"cell": {"a": 6.005, "c": 3.59}, "sites": [["Fe", "3f", 0.4055, 0, 0], ["Co", "3g", 0.7469, 0, 0.5], ["As", "1a", 0, 0, 0], ["As", "2d", "1/3", "2/3", 0.5]], "relaxed_in": "r²SCAN", "starting_structure": "a calculated one from the Open Quantum Materials Database"}, "values": {"mean_charges_e": {"Fe": 0.66, "Co": -0.02, "As": -0.63}, "charges_of_unlike_sites_e": {"As1": -0.54, "As2": -0.68}, "mean_basin_volumes_Å3": {"Fe": 10.7, "Co": 11.1, "As": 15.6}}, "ground_state": {"method": "r²SCAN", "program": "our DFT code", "energy_above_hull_meV_per_atom": 201, "magnetic_order": "antiferromagnetic"}, "run_times": {"this_property": ["Our DFT code, r²SCAN single point with Bader charges (18 atoms, 448 k-points, spin-polarised): 24 s on 16 vCPUs (AMD EPYC)."]}}